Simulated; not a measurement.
{"series": "Knocking H, kicked with any ligands of its own, off a rearranged form of amorphous HfO₂ with F, along the normal, after a modification (added HF)", "what_changes": "the coverage, and with it the site", "about": "These values are gathered from the members' own records, and the series may have further members that aren't given here. A pair of members is compared in the methods that have both. The methods disagree on it if two put it in opposite orders, each by more than any stated margin, and it's otherwise too close to tell if one is within that margin. Signs are counted likewise. A percentage is null where the mean size is within the margin. Agreement between methods doesn't show that they're right.", "quantities": [{"quantity": "the least kick that takes it off, in eV", "methods_and_checks": ["Molecular dynamics in r²SCAN in VASP, on few k-points, with each threshold found to within 3%. Where surfaces are compared, each has one site, chosen for its few bonds to the host, and beside a foreign atom if any is. It needn't be the easiest site. A group's atoms all get the same velocity, and the threshold for a recoil of just one of them could be quite different. A sample was searched again in other functionals. Three thresholds in r²SCAN were checked against electron-beam damage. A threshold's largest part is the energy to free an atom, which was checked by 24 elements' cohesive energies, without zero-point or spin–orbit terms. In r²SCAN those are a mean of 0.36 eV (6%) off, and the differences between elements 0.51 eV (25%), of which 94% have the right sign. The three thresholds meet the marks that were set beforehand, and those differences miss theirs, of 20%. Neither check has a surface of this sort, so it's unchecked."], "members": [{"member": "1 in the cell, or 0.8 per nm²: H from atom 98, with 1 bond to O", "r²SCAN": 7.75}, {"member": "6 in the cell, or 5.0 per nm²: H from atom 105, with 1 bond to F", "r²SCAN": 6.33}]}, {"quantity": "the frozen removal energy, in eV", "methods_and_checks": ["In VASP, on few k-points. The energy to take the kicked atoms far away with every atom frozen, theirs and the slab's, as single points on the r²SCAN structure. The slab and the free atoms are each neutral, and each the lowest that a few starting spins led to. The other methods start from r²SCAN's electronic states, and only rVV10 has long-range dispersion. Nothing relaxes, so it's more than a desorption energy. It can't be measured."], "members": [{"member": "1 in the cell, or 0.8 per nm²: H from atom 98, with 1 bond to O", "r²SCAN": 5.47, "r²SCAN+rVV10": 5.51, "PBEsol": 5.56, "RPBE": 5.11, "HSE06": 5.52}, {"member": "6 in the cell, or 5.0 per nm²: H from atom 105, with 1 bond to F", "r²SCAN": 6.18, "r²SCAN+rVV10": 6.22, "PBEsol": 6.17, "RPBE": 5.6, "HSE06": 6.66}], "agreement": {"margin": 0.1, "all methods": {"on_each_member's_sign": {"agree": 2, "disagree": 0}, "on_each_pair's_order": {"agree": 1, "disagree": 0}}, "r²SCAN+rVV10 against r²SCAN": {"on_each_member's_sign": {"agree": 2, "disagree": 0}, "on_each_pair's_order": {"agree": 1, "disagree": 0}, "mean_difference": 0.04, "mean_absolute_difference_as_percent_of_the_mean_size": 0.7, "mean_absolute_difference_in_changes_between_members_as_percent_of_their_mean_size": 0.0}, "PBEsol against r²SCAN": {"on_each_member's_sign": {"agree": 2, "disagree": 0}, "on_each_pair's_order": {"agree": 1, "disagree": 0}, "mean_difference": 0.04, "mean_absolute_difference_as_percent_of_the_mean_size": 0.9, "mean_absolute_difference_in_changes_between_members_as_percent_of_their_mean_size": 14.1}, "RPBE against r²SCAN": {"on_each_member's_sign": {"agree": 2, "disagree": 0}, "on_each_pair's_order": {"agree": 1, "disagree": 0}, "mean_difference": -0.47, "mean_absolute_difference_as_percent_of_the_mean_size": 8.1, "mean_absolute_difference_in_changes_between_members_as_percent_of_their_mean_size": 31.0}, "HSE06 against r²SCAN": {"on_each_member's_sign": {"agree": 2, "disagree": 0}, "on_each_pair's_order": {"agree": 1, "disagree": 0}, "mean_difference": 0.265, "mean_absolute_difference_as_percent_of_the_mean_size": 4.5, "mean_absolute_difference_in_changes_between_members_as_percent_of_their_mean_size": 60.6}}}]}